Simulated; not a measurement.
{"formula": "CeYH2Br4", "space_group": "P-6m2", "property": "refractive index and optical absorption", "method": {"name": "r²SCAN+rVV10 by independent particles, moved to HSE06's gap, without excitons, local fields, phonons or spin–orbit coupling", "program": "dft", "known_error": "We have no test on magnets, and in our tests on 54 other crystals with direct gaps over 1.2 eV, it missed the refractive index measured below the gap by 3% on average."}, "notes": ["Spin–orbit coupling, which is left out, splits a partly filled f shell, and may change the gap and this spectrum markedly.", "The onsets share the error of HSE06's gap. We have no test on such magnets, and in our tests on 44 magnetic insulators of 3d metals HSE06 missed the measured gap by 0.7 eV on average.", "The remaining notes are on the crystal's structure and ground state.", "r²SCAN leaves the 4f electron of trivalent Ce at the Fermi level, which can make an insulator a metal. A partly filled 4f shell has several states in r²SCAN, and a calculation can end in one that is up to 0.1 eV per atom above the lowest.", "r²SCAN+rVV10 can choose the wrong magnetic order, or give one to a crystal that really has none."], "caution": "Some of these results are doubtful; see the notes after them.", "structure": {"cell": {"a": 3.924, "c": 13.985}, "sites": [["Ce", "1a", 0, 0, 0], ["Y", "1b", 0, 0, 0.5], ["H", "1c", "1/3", "2/3", 0], ["H", "1f", "2/3", "1/3", 0.5], ["Br", "2h", "1/3", "2/3", 0.3658], ["Br", "2i", "2/3", "1/3", 0.1418]], "relaxed_in": "r²SCAN+rVV10", "starting_structure": "a calculated one from the Open Quantum Materials Database"}, "values": {"refractive_index_at_long_wavelengths": 1.9, "electronic_permittivity": 3.61, "refractive_index_at_589_nm": 1.93, "refractive_index_at_589_nm_by_polarisation": {"across c": 1.96, "along c": 1.88}, "birefringence_at_long_wavelengths": 0.068, "birefringence_at_589_nm": 0.077, "abbe_number": 42, "onset_of_direct_absorption_at_1_per_μm_eV": 3.96, "onset_above_band_gap_eV": 0.02, "onset_of_direct_absorption_at_10_per_μm_eV": 3.97, "direct_absorption_at_589_nm_per_μm": 0, "efficiency_of_an_ideal_solar_cell_0.5_μm_thick_by_direct_absorption_percent": 0.0}, "ground_state": {"method": "r²SCAN+rVV10", "program": "dft", "energy_above_hull_meV_per_atom": 12, "magnetic_order": "antiferromagnetic", "kind_of_order_is_decided_in_this_method": false}, "notes_on_the_results": {"notes": ["Every transition is moved up by 3.03 eV, which makes the least direct gap 3.96 eV, as in HSE06. The band gap in HSE06 is 3.94 eV, and without phonons nothing is absorbed between the two.", "The transition across r²SCAN+rVV10's least direct gap is forbidden or nearly so: its Kane energy 2|p|²/m is under 0.01 eV. No transition at that point up to 3.0 eV higher has a mean Kane energy of 1 eV. But absorption is strong just above that gap, so the transition across the least direct gap doesn't describe the edge.", "Some polarisation reaches 1 per μm at 3.96 eV, but from 4.18 to 4.61 eV none does, and only at 4.69 eV do they all. By axis, it is first reached at 3.96 eV across c and 4.66 eV along c. In between, the strongest absorption falls back to 0.00 per μm, at 4.32 eV.", "Up to 11 eV, the mean ε₂, smoothed by 0.1 eV, has peaks of 0.32 at 4.8 eV, 5.1 at 8.6 eV and 8.1 at 10.5 eV.", "The shift exceeds the gap that it corrects, so the strength of the absorption near the edge is uncertain. Where that absorption is strong, the index is uncertain too, even at long wavelengths. In a magnet one shift for all transitions is crude, and those within an ion's own shell, which colour many such crystals, are missing. Its magnetic order, with its orbitals, has less symmetry than the given structure, and so adds to any difference between polarisations. Domains, or warmth, would average that part out. Local fields would lower the index and the absorption most for light polarised perpendicular to its layers. In our tests on four layered semiconductors, that index less the one within the layers was 0.2 to 0.6 too high, so a large birefringence may be half the real one, and a small one many times too small or of the wrong sign. r²SCAN+rVV10 misplaces the f levels of Ce, so the transitions from or to them are unreliable.", "The order of its spins splits polarisations that the given structure makes alike, so the spread of the onsets is unsure, and the birefringence may owe something to that order.", "A weaker band lies below the main absorption, and the onset at 1 per μm may be either's.", "The remaining notes are on the crystal's structure and ground state.", "The magnetic order is undecided, since the states that were compared may fill their orbitals differently.", "Beside the open 4f shell of trivalent Ce, the gap in r²SCAN+rVV10 usually opens at the 4f levels, and one of this size was typically a third of HSE06's in our tests."]}, "run_times": {"this_property": ["HSE06 single point with band energies (32 atoms, 15 k-points, bands at 6 k-points, spin-polarised): 12 min on 32 vCPUs (Intel Xeon).", "r²SCAN+rVV10 single point with independent-particle optics, 2 runs (32 atoms, 144 k-points, spin-polarised): 5.2 min (1 k-point for the optics, 115 empty bands) and 2.3 h (206 empty bands, k·p interpolation between the k-points) on 16 vCPUs (Intel Xeon).", "Together these used 44 vCPU-hours."]}}